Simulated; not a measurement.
{"material": "amorphous Zr₀.₇Al₀.₃O₁.₃₅N₀.₃₄ on GaN", "family": "amorphous insulators on GaN and silicon carbide", "design": {"channel": "GaN", "host": "Zr", "guest": "Al", "share": 0.3, "nitrogen": 0.2}, "what": "one cell of amorphous Zr₀.₇Al₀.₃O₁.₃₅N₀.₃₄", "formula": "Al12Zr28N14O53", "method": "Quenched from the melt with the learned potential PET-MAD, which also gave the vibrations, and relaxed with its cell in r²SCAN (our DFT code). The gap with vibrations is from one snapshot, so its difference from the gap at rest is noisy. A gap is at Γ. It passes over one filled level for every 20 anions, and up to as many empty ones that are spread over fewer than ten atoms. The optical permittivity is from r²SCAN in VASP.", "check_against_measurements": {"summary": "Barriers for holes were compared with 18 photoemission values from three groups, mostly of simple oxides on GaN. A change of insulator within one group's values was 0.63 eV off, against 1.03 eV for predicting no change, but among the metal oxides alone it was hardly better than predicting no change. Barriers for electrons failed the same check (1.6 eV off, no better than no change), and oxynitrides, the interface's own dipole and the other properties are unchecked.", "properties": {"barrier for holes": {"bar": "missed, with an error in a change of 0.63 eV, where 0.5 was allowed and predicting no change gives 1.03", "least_change_taken_as_resolved": "0.65 eV"}}, "failed": {"barrier for electrons": "an error in a change of 1.63 eV, against a bar of 0.50 and 1.60 for predicting no change"}}, "known_limit": "Against 12 measured cases on GaN and SiC, ten of this method's conduction edges were within about 0.8 eV, as often high as low. MgO's was about 3 eV too low, and that of an oxide of Al and Ti 1.5 eV too high. So a change in the barrier for electrons between insulators was no better than predicting none.", "caveats": ["By our own rule, a cell is partly crystallised if its cations' strongest Bragg peak is over half a perfect crystal's. Glassy ones have 0.15 to 0.4 of it, and some lie between.", "The hybrid's gaps of these glasses can miss those of real films by about 2 eV either way. Silica's is 9.9 eV against a measured 8.9 (Afanas'ev and Stesmans, 2000), and MgO's barriers on GaN are 2.3 eV for holes and 0.1 for electrons, against a measured 1.2 and 2.8 (Supardan and colleagues, 2019)."], "quench_ps": 14.1, "partly_crystallised": false, "density_g_cm3": 4.79, "optical_permittivity_zz": 4.609, "gap_ev": {"r2scan": 3.444, "hse06": 4.326, "dielectric_dependent_pbe0": 4.807, "dielectric_dependent_pbe0_with_vibrations": 4.604}, "cations": {"Al": {"anions_around": 4.333, "median_bond_angstrom": 1.835}, "Zr": {"anions_around": 6.25, "median_bond_angstrom": 2.142}}, "largest_force_left_ev_angstrom": 0.033, "structure_from_learned_potential": {"lattice_angstrom": [[11.137, 0.0, 0.0], [0.0, 11.137, 0.0], [0.0, 0.0, 11.137]], "sites_fractional": [["Al", 0.0025, 0.7048, 0.3669], ["O", 0.9171, 0.3784, 0.847], ["O", 0.2675, 0.5515, 0.466], ["Al", 0.5606, 0.9511, 0.6859], ["Zr", 0.683, 0.6825, 0.7354], ["O", 0.0465, 0.3663, 0.5006], ["O", 0.3811, 0.1062, 0.988], ["Zr", 0.6897, 0.3918, 0.759], ["O", 0.3381, 0.7058, 0.2967], ["O", 0.5534, 0.6719, 0.406], ["O", 0.1588, 0.1056, 0.4809], ["O", 0.4158, 0.1729, 0.414], ["O", 0.8486, 0.0824, 0.4863], ["N", 0.5356, 0.4001, 0.4079], ["Zr", 0.4778, 0.2352, 0.5934], ["Al", 0.3744, 0.7471, 0.7074], ["Zr", 0.7246, 0.6501, 0.4379], ["O", 0.5406, 0.0023, 0.8343], ["Al", 0.6324, 0.0072, 0.1545], ["Zr", 0.7962, 0.1419, 0.6683], ["O", 0.1605, 0.0565, 0.016], ["Al", 0.4814, 0.0152, 0.4352], ["Zr", 0.4826, 0.2949, 0.2664], ["Zr", 0.541, 0.174, 0.9144], ["O", 0.3184, 0.5957, 0.7027], ["O", 0.6381, 0.5475, 0.8455], ["O", 0.3064, 0.3993, 0.275], ["Zr", 0.8516, 0.7077, 0.9898], ["N", 0.7753, 0.0203, 0.2407], ["O", 0.6971, 0.5415, 0.594], ["O", 0.8621, 0.0734, 0.8161], ["N", 0.1396, 0.3219, 0.022], ["Zr", 0.2894, 0.4148, 0.0802], ["Zr", 0.1878, 0.8959, 0.9079], ["O", 0.9191, 0.1484, 0.0523], ["Zr", 0.9883, 0.1946, 0.4091], ["O", 0.6539, 0.3735, 0.1709], ["N", 0.508, 0.9072, 0.1077], ["N", 0.5334, 0.7868, 0.704], ["Zr", 0.1429, 0.4435, 0.3673], ["Al", 0.2734, 0.1074, 0.3725], ["O", 0.6442, 0.1976, 0.4999], ["Al", 0.711, 0.1085, 0.3755], ["Zr", 0.979, 0.7243, 0.686], ["Zr", 0.7182, 0.3764, 0.4664], ["Zr", 0.5279, 0.8425, 0.9272], ["O", 0.9754, 0.9025, 0.6044], ["Zr", 0.4319, 0.5484, 0.3664], ["N", 0.8537, 0.7855, 0.3614], ["O", 0.5868, 0.1418, 0.2514], ["Zr", 0.2368, 0.1828, 0.8835], ["Zr", 0.2482, 0.8149, 0.4006], ["Al", 0.1985, 0.6209, 0.5916], ["O", 0.8063, 0.2489, 0.3389], ["Zr", 0.3414, 0.9977, 0.1334], ["O", 0.7376, 0.5898, 0.0813], ["O", 0.6951, 0.7829, 0.9007], ["O", 0.4883, 0.6714, 0.9888], ["O", 0.3854, 0.4581, 0.9257], ["O", 0.4463, 0.3141, 0.0861], ["N", 0.2558, 0.8487, 0.079], ["O", 0.3287, 0.3274, 0.5848], ["N", 0.6812, 0.1034, 0.0239], ["O", 0.0742, 0.5552, 0.6831], ["N", 0.7853, 0.5091, 0.3502], ["O", 0.8026, 0.7445, 0.597], ["N", 0.1955, 0.0383, 0.781], ["O", 0.2718, 0.7799, 0.5851], ["O", 0.3962, 0.2328, 0.7952], ["Zr", 0.0845, 0.1711, 0.1417], ["N", 0.3479, 0.9591, 0.3519], ["O", 0.7119, 0.9712, 0.6474], ["Zr", 0.3651, 0.7067, 0.1167], ["Zr", 0.8084, 0.9063, 0.5012], ["O", 0.3412, 0.8205, 0.845], ["O", 0.2236, 0.5906, 0.0872], ["O", 0.8586, 0.9017, 0.029], ["O", 0.6368, 0.2035, 0.7451], ["O", 0.0918, 0.8334, 0.3218], ["O", 0.9927, 0.1823, 0.642], ["O", 0.8792, 0.3731, 0.1138], ["O", 0.0644, 0.8, 0.8227], ["O", 0.0684, 0.692, 0.5133], ["O", 0.8632, 0.6604, 0.8092], ["O", 0.6306, 0.3397, 0.9297], ["Al", 0.0698, 0.6205, 0.1286], ["Zr", 0.9244, 0.9136, 0.2164], ["O", 0.4616, 0.539, 0.1767], ["N", 0.8152, 0.3339, 0.6284], ["O", 0.9864, 0.5587, 0.0086], ["N", 0.0152, 0.0674, 0.2792], ["Zr", 0.343, 0.4159, 0.743], ["O", 0.9819, 0.7522, 0.1193], ["Zr", 0.7731, 0.218, 0.1477], ["Al", 0.8296, 0.0442, 0.9641], ["Zr", 0.008, 0.3738, 0.6891], ["Al", 0.9826, 0.4006, 0.9903], ["N", 0.0534, 0.5724, 0.2836], ["O", 0.5239, 0.3965, 0.6834], ["O", 0.6314, 0.9665, 0.4221], ["O", 0.4647, 0.0371, 0.5936], ["Al", 0.7804, 0.4776, 0.1892], ["O", 0.1736, 0.3288, 0.7728], ["O", 0.2648, 0.151, 0.2208], ["Zr", 0.5612, 0.4893, 0.0179], ["Zr", 0.0916, 0.0383, 0.6381], ["O", 0.0711, 0.2973, 0.2802]]}, "structure_after_r2scan": {"lattice_angstrom": [[10.719, 0.063, -0.165], [0.063, 11.501, -0.124], [-0.165, -0.124, 11.033]], "sites_fractional": [["Al", 0.986, 0.6965, 0.3544], ["O", 0.9091, 0.3762, 0.8486], ["O", 0.2638, 0.536, 0.4646], ["Al", 0.5647, 0.9478, 0.6927], ["Zr", 0.6769, 0.6703, 0.7262], ["O", 0.0361, 0.3729, 0.4979], ["O", 0.3806, 0.1006, 0.9854], ["Zr", 0.7036, 0.3821, 0.7837], ["O", 0.3132, 0.6882, 0.294], ["O", 0.5394, 0.6676, 0.3887], ["O", 0.1434, 0.0964, 0.4978], ["O", 0.4108, 0.1581, 0.429], ["O", 0.8537, 0.0815, 0.4861], ["N", 0.5234, 0.3857, 0.3988], ["Zr", 0.4725, 0.224, 0.6028], ["Al", 0.3696, 0.7423, 0.7144], ["Zr", 0.7181, 0.6536, 0.4313], ["O", 0.5504, 0.9997, 0.8431], ["Al", 0.6476, 0.0162, 0.1591], ["Zr", 0.7911, 0.1481, 0.6594], ["O", 0.1566, 0.0612, 0.0194], ["Al", 0.4588, 0.0107, 0.4474], ["Zr", 0.4386, 0.2642, 0.2847], ["Zr", 0.5436, 0.1701, 0.923], ["O", 0.3293, 0.5898, 0.7046], ["O", 0.6513, 0.5419, 0.8513], ["O", 0.2923, 0.4061, 0.2681], ["Zr", 0.8702, 0.716, 0.9693], ["N", 0.7837, 0.0044, 0.2641], ["O", 0.6761, 0.5501, 0.5836], ["O", 0.8888, 0.0745, 0.8049], ["N", 0.1506, 0.3214, 0.019], ["Zr", 0.3091, 0.4185, 0.0732], ["Zr", 0.1743, 0.898, 0.9123], ["O", 0.9174, 0.1699, 0.052], ["Zr", 0.9873, 0.2026, 0.4232], ["O", 0.6823, 0.4208, 0.1713], ["N", 0.5191, 0.9175, 0.109], ["N", 0.5309, 0.7896, 0.7083], ["Zr", 0.1239, 0.4493, 0.3607], ["Al", 0.2093, 0.0676, 0.3548], ["O", 0.6492, 0.2001, 0.5097], ["Al", 0.708, 0.1192, 0.3731], ["Zr", 0.9739, 0.7259, 0.6704], ["Zr", 0.709, 0.3869, 0.4701], ["Zr", 0.5326, 0.8442, 0.9307], ["O", 0.9756, 0.8911, 0.589], ["Zr", 0.427, 0.5344, 0.3569], ["N", 0.8391, 0.7785, 0.3522], ["O", 0.5939, 0.1536, 0.2468], ["Zr", 0.2345, 0.1804, 0.8821], ["Zr", 0.2409, 0.8009, 0.406], ["Al", 0.1995, 0.6089, 0.5904], ["O", 0.8075, 0.2498, 0.3353], ["Zr", 0.3474, 0.9967, 0.1345], ["O", 0.7684, 0.6076, 0.0839], ["O", 0.7044, 0.7832, 0.8985], ["O", 0.5027, 0.6805, 0.0001], ["O", 0.4108, 0.4533, 0.9272], ["O", 0.4438, 0.2951, 0.1013], ["N", 0.2573, 0.8528, 0.0819], ["O", 0.3266, 0.325, 0.5887], ["N", 0.692, 0.1066, 0.0279], ["O", 0.0754, 0.5556, 0.6819], ["N", 0.7964, 0.5101, 0.367], ["O", 0.7878, 0.7517, 0.5897], ["N", 0.1857, 0.033, 0.7853], ["O", 0.2587, 0.7636, 0.5915], ["O", 0.3956, 0.2289, 0.797], ["Zr", 0.0853, 0.1836, 0.1378], ["N", 0.3276, 0.9466, 0.3555], ["O", 0.7143, 0.9778, 0.6428], ["Zr", 0.3663, 0.7092, 0.1194], ["Zr", 0.7932, 0.911, 0.4786], ["O", 0.3329, 0.8172, 0.8503], ["O", 0.231, 0.5926, 0.076], ["O", 0.885, 0.9222, 0.0237], ["O", 0.6445, 0.2014, 0.7622], ["O", 0.0805, 0.8213, 0.3222], ["O", 0.9878, 0.198, 0.6339], ["O", 0.9014, 0.3832, 0.1139], ["O", 0.0429, 0.7991, 0.8281], ["O", 0.0611, 0.6695, 0.4975], ["O", 0.8621, 0.6512, 0.7879], ["O", 0.6541, 0.333, 0.9611], ["Al", 0.0757, 0.6218, 0.1137], ["Zr", 0.9374, 0.9177, 0.2124], ["O", 0.4585, 0.5384, 0.1675], ["N", 0.8076, 0.3414, 0.6326], ["O", 0.9981, 0.5599, 0.9865], ["N", 0.0471, 0.0638, 0.2785], ["Zr", 0.3508, 0.4153, 0.7463], ["O", 0.9977, 0.7556, 0.1052], ["Zr", 0.7575, 0.261, 0.1295], ["Al", 0.8449, 0.0573, 0.9586], ["Zr", 0.0065, 0.3814, 0.6879], ["Al", 0.9952, 0.4054, 0.9849], ["N", 0.0181, 0.5646, 0.2563], ["O", 0.5324, 0.3857, 0.6909], ["O", 0.6152, 0.9773, 0.4198], ["O", 0.4573, 0.0313, 0.6073], ["Al", 0.8346, 0.5057, 0.201], ["O", 0.1716, 0.3325, 0.775], ["O", 0.2764, 0.1489, 0.232], ["Zr", 0.5941, 0.5102, 0.0326], ["Zr", 0.0607, 0.0373, 0.6526], ["O", 0.0749, 0.2929, 0.2907]]}, "run_times": ["r²SCAN and HSE06 on the channel's crystal in our DFT code (4 atoms): 11 s on 16 vCPUs (Intel Xeon).", "melt, quench and vibrations of the glass with PET-MAD, 6 runs (107 atoms): 2,417 to 2,640 s each on 4 vCPUs (AMD EPYC).", "r²SCAN relaxation of the glass in our DFT code, 6 runs (107 atoms): 113 to 660 s each on 16 vCPUs (AMD EPYC, Intel Xeon).", "levels of the glass in our DFT code, once with HSE06 and twice with dielectric-dependent PBE0, 6 runs (107 atoms): 195 to 396 s each on 16 vCPUs (AMD EPYC).", "melt and quench of the insulator on the channel with PET-MAD, 10 runs (291 atoms): 698 to 1,657 s each on 16 vCPUs (AMD EPYC, Intel Xeon).", "r²SCAN relaxation of the stack in our DFT code, 10 runs (381 atoms): 311 to 2,048 s each on 16 vCPUs (AMD EPYC, Intel Xeon)."]}